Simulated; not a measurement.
{"formula": "Na3Sc2PuSe6", "space_group": "C2/m", "property": "magnetic ordering temperature, exchange couplings and magnons", "method": {"name": "r²SCAN fit to collinear orders' energies, with a classical Monte Carlo", "program": "The DFT code and UppASD 6.0.2", "known_error": "Our tests had too few crystals with such spins to give its error."}, "notes": ["These values belong to the calculated collinear order, which may well not be the real one, and another order would have others.", "The couplings are from the energies of collinear orders, with the relaxed crystal held. 10 runs were made, in cells of up to 24 atoms. The k-meshes have 40 points.", "The Curie–Weiss temperature is much rougher than an ordering temperature, and can have the wrong sign where couplings compete.", "With the same couplings, quantum spins S would have mean-field and Curie–Weiss temperatures (S + 1)/S times as large as these classical ones.", "The remaining notes are on the crystal's structure and ground state.", "A partly filled 5f shell has several states in r²SCAN, and a calculation can end in one that is up to 0.1 eV per atom above the lowest, with another gap and another ranking of the magnetic orders.", "r²SCAN puts the filled 5f levels of plutonium too high and the empty ones too low, so the real gap may be much wider than r²SCAN's.", "r²SCAN can choose the wrong magnetic order, or give one to a crystal that really has none."], "caution": "Some of these results are doubtful; see the notes after them.", "values": {"curie_temperature_K": null}, "structure": {"cell": {"a": 6.977, "b": 12.16, "c": 7.271, "beta": 108.89}, "sites": [["Na", "2a", 0, 0, 0], ["Na", "4g", 0, 0.337, 0], ["Sc", "4h", 0, 0.1674, 0.5], ["Pu", "2d", 0, 0.5, 0.5], ["Se", "4i", 0.2242, 0, 0.724], ["Se", "8j", 0.2499, 0.3244, 0.7238]], "relaxed_in": "r²SCAN", "starting_structure": "a calculated one from the Alexandria database"}, "ground_state": {"method": "r²SCAN", "program": "dft", "energy_above_hull_meV_per_atom": 11, "magnetic_order": "ferromagnetic", "kind_of_order_is_decided_in_this_method": false}, "notes_on_the_results": {"notes": ["Because of the f moments of Pu, none of the figures below is given as a value.", "They are fitted to E = −Σ J e·e over pairs of unit vectors, so a positive J favours parallel spins. There are 5 couplings, out to 9.3 Å, which take in those of longer bonds. They have as many terms as there are energies, so nothing tests the fit. The spins are Pu 5.0 μB, by the orders' net moments. Spin–orbit coupling is left out, and the functional describes the f moments of Pu badly, so what follows may be far from the truth. One of the orders lies 0.30 meV per spin below the calculated order.", "The chief couplings in meV, each with the first atom's number of such neighbours: Pu–Pu −1.26 (2 at 6.98 Å), +1.18 (4 at 7.01 Å), +0.03 (2 at 7.27 Å), −0.06 (2 at 8.29 Å), −0.01 (4 at 9.25 Å).", "All of one atom's couplings add up to: Pu +2.10 meV.", "Cooled in UppASD, the model ends in a spiral with a period of about 16 Å, 0.84 meV per spin below this order. That gain is 44.6% of the cooled state's energy. In that state the Pu–Pu pairs at 6.98 Å that are parallel in this order have a mean cosine of −0.60, and the Pu–Pu pairs at 7.01 Å that are parallel in this order have a mean cosine of +0.45.", "In a classical Monte Carlo (UppASD) the cooled state orders at 6.1 K, against 15 K in mean field. That state isn't the collinear order that was calculated. The Curie–Weiss temperature is +8.1 K for these classical spins.", "The remaining notes are on the crystal's structure and ground state.", "The ground state's moments on plutonium are the spins alone, without the orbital moments that spin–orbit coupling brings. The real moments on plutonium, and their order, may be quite different, or they may vanish.", "The magnetic order is undecided, since the lowest states are too close to rank with confidence.", "The gap depends on the order: in r²SCAN and on the same k-points, another state, with opposed spins and no net moment, has a gap that is 0.10 eV wider."]}, "run_times": {"this_property": ["r²SCAN single point, 10 runs (24 atoms, 40 k-points, spin-polarised): 33 s to 4.6 min each on 16 vCPUs, summing to 20 min.", "UppASD, classical Heisenberg Monte Carlo temperature scan with the model's ground state (1 spin and 7 couplings per cell, supercells of some thousands of spins): 54 s on 16 vCPUs (Intel Xeon).", "Together these used 5.5 vCPU-hours."]}}